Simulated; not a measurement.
{"material": "ZrAl", "structure_type": "CrB type", "space_group": "Cmcm (63)", "method": "Plane-wave PAW DFT, on a perfect, fully ordered crystal. r²SCAN, PBEsol and RPBE each relaxed it at 0 K within its space group, and searched its primitive cell for a lower electronic or magnetic state. Each keeps its own lattice. The main method is r²SCAN, whose lattice and moments any further method takes, with no such search. Spin–orbit coupling is left out unless it's named. The linearised Boltzmann equation was solved with harmonic phonons and their couplings from density-functional perturbation theory. It leaves out thermal expansion, anharmonicity, defects, and scattering by other electrons or by spins. A mean resistivity is that of the mean conductivity. A mean free path is the Fermi surface's ρλ over the resistivity, unless it's weighted by the current.", "lab_check": "This method missed its lab check. At room temperature the main method differed from the measured phonon-limited resistivities of 10 compounds by a factor of 1.6 on average (7 too low). Studies of one compound can differ by 70%. It differed from 16 less certain values, most of which include defects' resistance, by a factor of 1.9 on average (15 too low).", "conventional_cell_by_method": {"r²SCAN": {"a_A": 3.3695, "b_A": 10.904, "c_A": 4.2751}, "PBEsol": {"a_A": 3.3218, "b_A": 10.8517, "c_A": 4.2612}, "RPBE": {"a_A": 3.3876, "b_A": 11.001, "c_A": 4.3187}}, "primitive_cell_in_r²SCAN": {"vectors_A": [[1.6847, -5.452, 0.0], [1.6847, 5.452, 0.0], [0.0, 0.0, 4.2751]], "fractional_sites": [["Zr", 0.1593, 0.8407, 0.75], ["Zr", 0.8407, 0.1593, 0.25], ["Al", 0.4289, 0.5711, 0.75], ["Al", 0.5711, 0.4289, 0.25]]}, "by_method": {"r²SCAN": {"resistivity_uohm_cm": {"295 K": {"along a": 18.1, "along b": 46.3, "along c": 39.8, "mean": 29.4}, "373 K": {"along a": 23.1, "along b": 59.5, "along c": 51.2, "mean": 37.6}, "673 K": {"along a": 40.9, "along b": 109.0, "along c": 94.8, "mean": 67.9}}, "at_295_K": {"mean_free_path_nm": {"along a": 4.04, "along b": 4.79, "along c": 5.26}, "current_weighted_mean_free_path_nm": {"along a": 4.78, "along b": 4.85, "along c": 5.55}}, "on_the_0_K_Fermi_surface": {"electron_phonon_coupling": 0.447, "transport_coupling": {"along a": 0.627, "along b": 0.464, "along c": 0.453}, "log_mean_phonon_meV": 16.4, "squared_plasma_energy_eV2": {"along a": 36.7, "along b": 11.0, "along c": 12.5}}}, "PBEsol": {"resistivity_uohm_cm": {"295 K": {"along a": 20.2, "along b": 56.4, "along c": 46.2, "mean": 33.8}, "373 K": {"along a": 25.7, "along b": 72.3, "along c": 59.5, "mean": 43.1}, "673 K": {"along a": 44.8, "along b": 132.0, "along c": 110.0, "mean": 76.9}}, "at_295_K": {"mean_free_path_nm": {"along a": 3.57, "along b": 3.9, "along c": 4.46}, "current_weighted_mean_free_path_nm": {"along a": 4.27, "along b": 4.03, "along c": 4.82}}, "on_the_0_K_Fermi_surface": {"electron_phonon_coupling": 0.496, "transport_coupling": {"along a": 0.674, "along b": 0.517, "along c": 0.498}, "log_mean_phonon_meV": 15.2, "squared_plasma_energy_eV2": {"along a": 34.6, "along b": 9.93, "along c": 11.6}}}, "RPBE": {"resistivity_uohm_cm": {"295 K": {"along a": 21.1, "along b": 55.7, "along c": 46.8, "mean": 34.6}, "373 K": {"along a": 26.7, "along b": 71.0, "along c": 59.9, "mean": 44.0}, "673 K": {"along a": 46.8, "along b": 129.0, "along c": 110.0, "mean": 78.6}}, "at_295_K": {"mean_free_path_nm": {"along a": 3.49, "along b": 4.03, "along c": 4.46}, "current_weighted_mean_free_path_nm": {"along a": 4.15, "along b": 4.11, "along c": 4.76}}, "on_the_0_K_Fermi_surface": {"electron_phonon_coupling": 0.475, "transport_coupling": {"along a": 0.657, "along b": 0.494, "along c": 0.483}, "log_mean_phonon_meV": 15.1, "squared_plasma_energy_eV2": {"along a": 33.0, "along b": 9.78, "along c": 11.4}}}, "r²SCAN with spin–orbit coupling": {"resistivity_uohm_cm": {"295 K": {"along a": 18.1, "along b": 46.4, "along c": 39.9, "mean": 29.4}, "373 K": {"along a": 23.0, "along b": 59.6, "along c": 51.3, "mean": 37.6}, "673 K": {"along a": 40.9, "along b": 109.0, "along c": 95.2, "mean": 68.0}}, "at_295_K": {"mean_free_path_nm": {"along a": 4.04, "along b": 4.79, "along c": 5.26}, "current_weighted_mean_free_path_nm": {"along a": 4.78, "along b": 4.84, "along c": 5.54}}, "on_the_0_K_Fermi_surface": {"electron_phonon_coupling": 0.445, "transport_coupling": {"along a": 0.624, "along b": 0.462, "along c": 0.451}, "log_mean_phonon_meV": 16.4, "squared_plasma_energy_eV2": {"along a": 36.6, "along b": 11.0, "along c": 12.4}}}}, "mean_resistivity_at_295_K": {"range_across_methods_as_percent_of_their_mean": 16.0, "over_copper's_in_the_same_functional": {"r²SCAN": 17.7, "PBEsol": 20.8, "RPBE": 18.5, "r²SCAN with spin–orbit coupling": 17.7}}, "convergence_in_r²SCAN_at_295_K": {"meshes": {"electrons": [20, 20, 15], "phonons": [4, 4, 3], "scattering": [20, 20, 16]}, "compared_with": "only a scattering mesh of half the divisions", "largest_change_of_the_resistivity_along_an_axis_percent": 0.3}, "run_times": ["r²SCAN relaxation of the crystal, with a search for lower electronic states, in the DFT code (4 atoms): 102 s on 16 vCPUs (AMD EPYC).", "PBEsol relaxation of the crystal, with a search for lower electronic states, in the DFT code (4 atoms): 59 s on 32 vCPUs (AMD EPYC).", "RPBE relaxation of the crystal, with a search for lower electronic states, in the DFT code (4 atoms): 51 s on 32 vCPUs (AMD EPYC).", "r²SCAN phonons and phonon-limited resistivity, in the DFT code, 2 runs (4 atoms): 640 to 747 s each on 32 vCPUs (AMD EPYC).", "PBEsol phonons and phonon-limited resistivity, in the DFT code, 2 runs (4 atoms): 754 to 762 s each on 32 vCPUs (AMD EPYC).", "RPBE phonons and phonon-limited resistivity, in the DFT code, 2 runs (4 atoms): 632 to 660 s each on 32 vCPUs (AMD EPYC).", "r²SCAN with spin–orbit coupling phonons and phonon-limited resistivity, in the DFT code, 2 runs (4 atoms): 3,367 to 4,806 s each on 32 vCPUs (AMD EPYC)."]}